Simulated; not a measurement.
{"formula": "K2PaV2O7", "space_group": "C2/m", "property": "effective masses", "method": {"name": "r²SCAN+U without spin–orbit coupling or phonons, as the bare bands' conductivity masses, averaged over each edge's carriers at 300 K", "program": "The DFT code and BoltzTraP2 26.3.1", "known_error": "We have no test on magnets or on bands as narrow as its electrons', whose masses depend strongly on the functional and the U, and whose real carriers often hop as small polarons."}, "notes": ["A carrier's mass is the harmonic mean over directions.", "The distance to the next band is the least at one k-point, among the states within 0.1 eV of the edge.", "A density-of-states mass is that of one band with both spins which would hold as many carriers.", "The moments are held in their order, which a real crystal may have lost at 300 K. Another order, even of nearly the same energy, can halve or double a heavy mass.", "These masses can depend strongly on the U, and with the same U two codes differed by a quarter in one of our tests. Real carriers in such a crystal may hop as small polarons, which are left out.", "In reality an actinide's 5f bands are much changed by spin–orbit coupling and by correlation, which are left out, so the figures for any edge that is made of them are only a rough guide.", "Coordinates of k are in the reciprocal axes of the conventional cell.", "The remaining notes are on the crystal's structure and ground state.", "Few compounds of Pa have been made, so a missing competing phase is likelier than usual.", "r²SCAN+U can choose the wrong magnetic order, or give one to a crystal that really has none.", "A U can give moments to a compound with one d electron that really has none, as it does the metal SrVO₃, and VO₂, whose ions really pair.", "With a U, an order of the d orbitals can distort a crystal far more than it really does."], "caution": "Some of these results are doubtful; see the notes after them.", "structure": {"cell": {"a": 10.205, "b": 6.085, "c": 6.901, "beta": 107.22}, "sites": [["K", "4i", 0.2884, 0, 0.7265], ["Pa", "2a", 0, 0, 0], ["V", "4i", 0.3704, 0, 0.2587], ["O", "2d", 0, 0.5, 0.5], ["O", "4i", 0.1955, 0, 0.2669], ["O", "8j", 0.0941, 0.2513, 0.8687]], "relaxed_in": "r²SCAN+U (U = 1 eV on V)", "starting_structure": "a calculated one from the Alexandria database"}, "values": {"electron_mass_mₑ": 4.2, "electron_masses_by_direction_mₑ": {"at 8° from [101]": 2.4, "along b": 5.8, "at 15° from [10−1]": 8.8}, "electron_density_of_states_mass_mₑ": 3.5, "effective_density_of_conduction_states_at_300_K_per_cm3": 1.7e+20, "conduction_bottom_at": "zone-boundary point k = (0, 0, 0.5)", "distance_to_the_next_conduction_band_of_its_spin_eV": 0.5, "distance_to_the_conduction_bottom_of_the_other_spin_eV": 0.76, "hole_mass_mₑ": 2.3, "hole_masses_by_direction_mₑ": {"along b": 1.2, "at 5° from c": 2.9, "at 5° from the normal to the bc plane": 6.8}, "hole_density_of_states_mass_mₑ": 2.3, "effective_density_of_valence_states_at_300_K_per_cm3": 9e+19, "valence_top_at": "near k = (0, 0.48, 0)", "distance_to_the_next_valence_band_of_its_spin_eV": 0.28, "distance_to_the_valence_top_of_the_other_spin_eV": "over 3"}, "ground_state": {"method": "r²SCAN+U", "program": "dft", "energy_above_hull_meV_per_atom": 118, "magnetic_order": "ferromagnetic", "kind_of_order_is_decided_in_this_method": false}, "notes_on_the_results": {"notes": ["Holes, whose edge lies at a point near k = (0, 0.48, 0): 1.23 mₑ along b, 2.93 at 5° from c and 6.85 at 5° from the normal to the bc plane, with a harmonic mean of 2.31. Their density-of-states mass, that of one band with both spins which would hold as many carriers as all their valleys do, is 2.35 mₑ. At the edge's own wavevector, the next band of its spin lies 0.47 eV lower. Among the states within 0.1 eV of the edge, that vertical distance falls to about 0.28 eV. The other spin's edge lies about 3.30 eV lower.", "HSE06 puts the valence top at zone-boundary point k = (1, 0, 0), so the holes' masses may differ from these.", "The gap of these bands, 0.26 eV, is well under HSE06's, 1.03, but HSE06 can overstate the gaps of such compounds, so either may be the nearer.", "The real crystal may be a metal, without these band edges.", "The remaining notes are on the crystal's structure and ground state.", "The crystal's relaxation moved far from the starting structure.", "The crystal's relaxation began in space group R-3m with 12 atoms in the primitive cell, and didn't keep that symmetry.", "The magnetic order is undecided, since the lowest states are too close to rank with confidence."]}, "run_times": {"this_property": ["r²SCAN+U single point with band energies, 6 runs (12 atoms, 192 k-points, spin-polarised): from 25 s (bands at 86 k-points) to 55 s (bands at 320 k-points) on 16 vCPUs, summing to 3.5 min.", "BoltzTraP2, band interpolation and Boltzmann transport (12 atoms, 4 bands, 540 irreducible k-points): 7 s on 4 vCPUs (Intel Xeon).", "Together these used 57 vCPU-minutes."]}}